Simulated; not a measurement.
{"formula": "Ta4RhIr3", "space_group": "Pmmm", "property": "electric field gradients and quadrupole couplings", "method": {"name": "r²SCAN", "program": "dft", "known_error": "In our tests on 74 crystals, 83 quadrupole couplings of various elements lay typically 10% from the measured ones, and within 25% four times in five, though small ones can be far off."}, "notes": ["Spin–orbit coupling is left out, which can move the gradients at and beside Ta and Ir. In our tests it moved some heavy elements' by next to nothing, and Bi's in Bi₂Se₃ by over half."], "caution": "Some of these results are doubtful; see the notes after them.", "structure": {"cell": {"a": 3.836, "b": 4.058, "c": 8.111}, "sites": [["Ta", "1a", 0, 0, 0], ["Ta", "1c", 0, 0, 0.5], ["Ta", "2r", 0, 0.5, 0.2507], ["Rh", "1f", 0.5, 0.5, 0], ["Ir", "1h", 0.5, 0.5, 0.5], ["Ir", "2s", 0.5, 0, 0.2486]], "relaxed_in": "r²SCAN", "starting_structure": "a calculated one from the Alexandria database"}, "values": {"sites": null}, "ground_state": {"method": "r²SCAN", "program": "dft", "energy_above_hull_meV_per_atom": 18, "magnetic_order": "none"}, "notes_on_the_results": {"notes": ["The gradients are for atoms at rest. Vzz is the tensor's principal value of largest size, in 10²¹ V/m², and η its asymmetry. C_Q is the size of eQVzz/h, for ¹⁹¹Ir, which has spin 3/2 and Q = +816 mb (Stone, IAEA, INDC(NDS)-0833, 2021). A site's number counts its element's sites in the structure's order. None is given as a value, since a gradient at Ir didn't settle.", "The gradient at Ir1 didn't settle, since its Vzz of about +0.42 changes by 0.41 on a coarser mesh of k-points.", "At Ir2, Vzz = +2.29 along a and η = 0.06, so ¹⁹¹Ir has C_Q = 45.1 MHz and its NQR line at 22.6 MHz. A coarser mesh of k-points changes it by 18%.", "By Löwdin's projections, Ir2's d orbitals hold 7.91 electrons, and dxy + dx²−y² − (dxz + dyz)/2 − dz² is 0.00, with z along the axis of Vzz. These counts move charge from anions to cations, so they compare only between sites with like neighbours, and to about 0.03 electron. A positive imbalance makes Vzz more positive, but uneven p orbitals, which aren't counted, often outweigh it.", "Vzz at other sites: Ta1 −4.64, Ta2 +3.19, Ta3 −2.90, Rh +2.29.", "At another element's site that isn't called unsure, a coarser mesh of k-points may change the gradient by up to a quarter, or by 0.04 × 10²¹ V/m² where it is small."]}, "run_times": {"this_property": ["r²SCAN single point with electric field gradients, 2 runs (8 atoms, 800 eV cutoff): 68 s (1,408 k-points) and 1.7 min (2,940 k-points) on 16 vCPUs (AMD EPYC).", "r²SCAN single point (8 atoms, 700 k-points): 30 s on 4 vCPUs (AMD EPYC).", "Together these used 47 vCPU-minutes."]}}